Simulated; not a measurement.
{"material": "amorphous SiO₂/largely crystalline HfO₂ with an oxide layer of 50% Ga and 50% V", "family": "dipole layers between amorphous silica and largely crystalline hafnia", "design": {"dopant": "V", "codopant": "Ga", "share": 50}, "added_cations_1e14_per_cm2": {"Ga": 3.63, "V": 3.63}, "method": "Learned potentials made this structure. NEP89 quenched the two films, and PET-MAD relaxed them, and then, with every mass set to 25 u, melted the middle of the stack at 5000 K, held it at 3200 K for 4.5 ps, cooled it to 1400 K in 9 ps and then to 100 K, and relaxed it. r²SCAN at 500 eV (PAW, Γ point, dipole correction) then relaxed it for up to 12 steps, towards 0.12 eV/Å. Atoms tagged 0 stayed where the potentials put them, and those tagged 2 moved as one body. The undoped stacks' and crystalline oxides' values were calculated beforehand in the DFT code, with the same PAW files. A threshold shift is the vacuum step of a blank, which is the same stack with a layer of HfO₂, less this stack's.", "check_against_measurements": "This method missed its check: for six elements, differences between mean shifts were 0.32 V off, where 0.25 was allowed and predicting no change gives 0.44. That supports a large change's direction, and not its size. The other quantities are unchecked. No measured shift was compared for Ga. No measured shift was compared for V.", "limits": "There is no silicon channel, gate metal or fixed charge, and the layer was put at the interface by hand. The potentials have no explicit long-range electrostatics. PET-MAD's energies favour large dipoles more than r²SCAN's do, so it probably exaggerates differences between layers. The slab's free faces can set its gap. The melt's height is fixed by an assumed volume for each oxide, which the added thickness mostly repeats.", "note": "This is one small glass. Its step scatters from glass to glass by 0.6 to 1.2 V, depending on the layer, so only the mean of many is a prediction. A state's shares are as the DFT code divides it among the atoms, and another division would give other shares.", "zero_of_the_shifts": "The blank only adds HfO₂ to HfO₂, which should shift nothing, yet its vacuum step lies 0.26 ± 0.05 V from that of the stack with no layer, for an unknown cause. So the zero of these shifts is unsure by about that much, and those from the blank were mostly more negative than the measured ones. This layer's mean shift is negative from the blank and positive from the stack with no layer, so the calculation doesn't show which way it moves a threshold.", "threshold_shift_of_all_cells_V": {"mean": -0.063, "standard_error": 0.073, "cells": 124, "mean_from_the_stack_with_no_layer": 0.216}, "r2SCAN": {"vacuum_step_hafnia_less_silica_eV": -2.821, "slab_gap_eV": 1.301, "highest_filled_state_shares": {"O": 0.96, "Si": 0.04, "Hf": 0.0, "Ga": 0.01, "V": 0.0}, "lowest_empty_state_shares": {"O": 0.26, "Si": 0.0, "Hf": 0.02, "Ga": 0.01, "V": 0.7}, "threshold_shift_V": 1.845, "largest_force_left_eV_per_angstrom": 0.087, "dopants": {"Ga": {"effective_coordination_number": 4.03, "oxygen_bond_angstrom": 1.855, "share_of_its_oxygens_on_Si": 0.25, "share_of_its_oxygens_on_Hf": 0.62}, "V": {"effective_coordination_number": 3.92, "oxygen_bond_angstrom": 1.708, "share_of_its_oxygens_on_Si": 0.13, "share_of_its_oxygens_on_Hf": 0.67}}, "Si_O_Si_bridges": 45, "oxygens_on_one_Si": 6, "O_O_bonds": 0}, "structure_from_the_learned_potentials": {"cell_angstrom": [10.5, 10.5, 30.0], "elements": "O O O O O O Si O Si Si Si O O O O O Si Si Si O O O O O O Si Si Si O O O Si O O O O Si O O O O Si O O O O Si Si O O Si Si O O Si O O O O O Si Si Si Si O O O Si O O O Si O O Hf O O Hf O Hf O O O Hf O Hf O O O O Hf O Hf Hf Hf Hf O O O O O O Hf O O O Hf O Hf O O O O Hf O O Hf Hf O O O Hf O O Hf O Hf O O O Hf Hf O O O Hf Hf O O O O Hf O O Ga O O O V O O O Ga O Ga V O O O V O O O Ga O V O O", "tags": "101110011011010001010010011000100001011110010000100011110011111001010101211122122221221112212111211211222111121122221212211221122111221221112221111111111111111111111111", "positions_angstrom": [[7.753, 2.353, 10.372], [5.072, 6.774, 6.752], [5.842, 5.552, 9.852], [7.553, 4.484, 11.68], [2.451, 8.477, 11.378], [7.881, 7.636, 6.415], [1.552, 8.604, 6.757], [5.675, 7.883, 11.02], [4.29, 5.148, 9.967], [4.148, 9.952, 6.59], [7.934, 10.093, 11.581], [3.606, 6.12, 11.047], [2.979, 3.093, 6.659], [2.901, 2.54, 12.447], [3.766, 5.393, 8.482], [9.77, 1.144, 8.847], [4.413, 2.364, 6.891], [6.183, 8.711, 12.312], [8.202, 1.289, 9.25], [3.877, 3.664, 10.364], [1.189, 4.68, 8.241], [5.832, 3.13, 6.583], [1.628, 0.198, 12.486], [2.469, 7.542, 7.622], [9.342, 5.638, 5.694], [2.231, 6.873, 11.266], [1.719, 1.673, 13.114], [9.357, 4.074, 6.14], [6.7, 7.83, 8.606], [0.802, 9.751, 7.621], [1.189, 6.612, 10.048], [0.252, 5.694, 9.102], [4.373, 0.968, 6.042], [9.897, 6.681, 8.102], [2.63, 5.498, 6.159], [8.065, 6.702, 10.396], [3.447, 0.871, 9.044], [9.202, 0.339, 12.165], [0.592, 9.858, 10.198], [5.587, 2.638, 11.929], [9.46, 6.008, 12.477], [7.42, 2.819, 6.863], [1.883, 1.278, 8.861], [7.339, 2.161, 16.7], [0.444, 3.66, 6.052], [4.423, 2.023, 8.479], [1.805, 4.212, 6.784], [0.62, 0.262, 8.86], [7.831, 8.562, 12.239], [3.784, 10.035, 8.182], [9.432, 7.019, 6.561], [6.34, 7.835, 7.029], [1.53, 0.307, 16.985], [9.796, 4.843, 10.104], [6.555, 7.005, 9.98], [1.556, 6.352, 12.657], [8.34, 2.939, 5.454], [7.462, 1.465, 7.796], [6.262, 4.899, 16.452], [3.84, 0.968, 10.619], [4.106, 2.416, 11.357], [8.715, 5.452, 11.165], [0.097, 6.968, 13.02], [3.541, 6.37, 7.207], [8.438, 3.956, 7.538], [7.873, 10.329, 9.952], [2.795, 9.296, 5.885], [7.194, 2.911, 11.83], [5.598, 9.187, 6.465], [0.106, 8.491, 12.476], [0.24, 7.899, 6.018], [1.147, 9.427, 11.641], [7.864, 3.142, 22.527], [10.153, 3.027, 19.213], [10.225, 5.184, 19.152], [3.409, 9.508, 15.718], [7.864, 10.143, 22.528], [4.025, 1.388, 23.025], [9.079, 4.933, 20.914], [1.36, 6.637, 24.12], [7.908, 1.39, 24.485], [10.392, 6.639, 22.726], [10.391, 3.139, 22.728], [5.085, 3.136, 20.376], [2.655, 4.888, 24.496], [1.36, 3.137, 24.12], [8.803, 6.675, 19.101], [1.447, 9.525, 19.14], [9.113, 1.33, 20.934], [7.907, 4.89, 24.483], [6.615, 3.137, 24.114], [6.676, 8.482, 20.275], [9.278, 4.888, 23.012], [8.254, 3.108, 20.395], [7.269, 6.422, 20.351], [6.095, 8.684, 18.248], [0.214, 1.388, 24.54], [1.496, 1.304, 20.352], [1.623, 2.784, 17.401], [5.468, 1.387, 24.546], [2.417, 1.382, 14.605], [3.192, 3.097, 19.36], [1.361, 10.137, 24.12], [0.213, 4.889, 24.542], [2.614, 6.641, 22.538], [4.807, 7.654, 16.723], [2.717, 8.398, 17.534], [5.399, 3.311, 18.361], [2.988, 10.147, 20.323], [10.39, 10.138, 22.729], [0.75, 6.964, 19.608], [4.072, 1.339, 20.943], [5.138, 10.138, 22.733], [6.614, 6.637, 24.114], [2.655, 1.391, 24.497], [5.467, 8.387, 24.545], [9.884, 8.464, 18.893], [9.278, 1.388, 23.013], [0.588, 8.191, 17.107], [2.613, 3.142, 22.537], [7.865, 6.642, 22.527], [2.592, 6.434, 20.411], [3.249, 6.747, 18.542], [2.655, 8.39, 24.494], [4.027, 8.388, 23.023], [3.975, 1.679, 16.821], [0.518, 1.301, 18.614], [5.467, 4.888, 24.545], [7.907, 8.389, 24.482], [3.931, 4.908, 20.948], [7.724, 10.362, 20.402], [7.966, 0.145, 16.794], [0.213, 8.387, 24.542], [5.138, 3.138, 22.733], [8.058, 4.118, 18.498], [6.615, 10.137, 24.115], [9.278, 8.388, 23.012], [7.816, 2.421, 13.209], [6.56, 4.523, 20.637], [6.67, 1.857, 20.455], [5.139, 6.637, 22.731], [4.025, 4.887, 23.024], [2.613, 10.144, 22.538], [1.307, 4.737, 20.438], [9.237, 1.399, 13.657], [0.32, 2.334, 13.42], [9.421, 0.154, 18.45], [2.326, 6.845, 15.952], [2.851, 0.632, 16.016], [9.226, 8.898, 20.712], [6.749, 0.057, 18.67], [9.068, 0.504, 15.262], [4.882, 5.911, 17.423], [5.98, 6.582, 18.782], [5.133, 8.76, 15.248], [3.243, 3.141, 17.622], [10.37, 6.939, 14.643], [6.327, 10.342, 12.081], [3.58, 4.626, 16.933], [0.696, 6.742, 16.141], [5.341, 8.236, 13.595], [6.249, 9.768, 16.232], [8.149, 8.655, 17.652], [1.877, 3.059, 20.778], [4.056, 9.542, 18.607], [6.83, 3.613, 17.398], [0.197, 5.451, 17.158], [3.489, 8.3, 20.938]]}, "structure_after_r2SCAN": {"cell_angstrom": [10.5, 10.5, 30.0], "elements": "O O O O O O Si O Si Si Si O O O O O Si Si Si O O O O O O Si Si Si O O O Si O O O O Si O O O O Si O O O O Si Si O O Si Si O O Si O O O O O Si Si Si Si O O O Si O O O Si O O Hf O O Hf O Hf O O O Hf O Hf O O O O Hf O Hf Hf Hf Hf O O O O O O Hf O O O Hf O Hf O O O O Hf O O Hf Hf O O O Hf O O Hf O Hf O O O Hf Hf O O O Hf Hf O O O O Hf O O Ga O O O V O O O Ga O Ga V O O O V O O O Ga O V O O", "tags": "101110011011010001010010011000100001011110010000100011110011111001010101211122122221221112212111211211222111121122221212211221122111221221112221111111111111111111111111", "positions_angstrom": [[7.785, 2.37, 10.375], [5.072, 6.774, 6.752], [5.878, 5.59, 9.866], [7.618, 4.516, 11.727], [2.49, 8.494, 11.364], [7.881, 7.636, 6.415], [1.552, 8.604, 6.757], [5.743, 7.919, 11.082], [4.329, 5.173, 9.953], [4.148, 9.952, 6.59], [8.015, 10.143, 11.598], [3.632, 6.142, 11.026], [2.979, 3.093, 6.659], [2.992, 2.572, 12.433], [3.766, 5.393, 8.482], [9.77, 1.144, 8.847], [4.413, 2.364, 6.891], [6.293, 8.764, 12.345], [8.202, 1.289, 9.25], [3.971, 3.68, 10.355], [1.189, 4.68, 8.241], [5.832, 3.13, 6.583], [1.729, 0.216, 12.542], [2.469, 7.542, 7.622], [9.342, 5.638, 5.694], [2.253, 6.894, 11.226], [1.834, 1.707, 13.124], [9.357, 4.074, 6.14], [6.7, 7.83, 8.606], [0.802, 9.751, 7.621], [1.203, 6.635, 10.024], [0.252, 5.694, 9.102], [4.373, 0.968, 6.042], [9.897, 6.681, 8.102], [2.63, 5.498, 6.159], [8.095, 6.746, 10.443], [3.447, 0.871, 9.044], [9.286, 0.394, 12.168], [0.626, 9.901, 10.234], [5.653, 2.644, 11.946], [9.494, 6.097, 12.555], [7.42, 2.819, 6.863], [1.883, 1.278, 8.861], [7.83, 2.439, 16.795], [0.444, 3.66, 6.052], [4.423, 2.023, 8.479], [1.805, 4.212, 6.784], [0.62, 0.262, 8.86], [7.935, 8.616, 12.251], [3.784, 10.035, 8.182], [9.432, 7.019, 6.561], [6.34, 7.835, 7.029], [1.912, 0.568, 17.106], [9.828, 4.882, 10.166], [6.588, 7.04, 10.002], [1.604, 6.364, 12.629], [8.34, 2.939, 5.454], [7.462, 1.465, 7.796], [6.695, 5.177, 16.515], [3.877, 0.98, 10.615], [4.185, 2.428, 11.335], [8.763, 5.515, 11.227], [0.19, 7.017, 13.069], [3.541, 6.37, 7.207], [8.438, 3.956, 7.538], [7.9, 10.338, 9.973], [2.795, 9.296, 5.885], [7.254, 2.941, 11.836], [5.598, 9.187, 6.465], [0.197, 8.547, 12.548], [0.24, 7.899, 6.018], [1.214, 9.468, 11.662], [8.29, 3.414, 22.615], [10.544, 3.298, 19.287], [10.662, 5.447, 19.224], [3.788, 9.782, 15.821], [8.29, 10.416, 22.616], [4.452, 1.661, 23.112], [9.515, 5.205, 21.002], [1.786, 6.91, 24.207], [8.334, 1.663, 24.572], [10.818, 6.912, 22.813], [10.817, 3.412, 22.815], [5.528, 3.398, 20.432], [3.081, 5.16, 24.583], [1.787, 3.41, 24.208], [9.239, 6.931, 19.175], [1.833, 9.794, 19.243], [9.55, 1.598, 21.023], [8.334, 5.162, 24.57], [7.041, 3.409, 24.202], [7.096, 8.742, 20.366], [9.704, 5.161, 23.1], [8.685, 3.382, 20.485], [7.71, 6.691, 20.42], [6.476, 8.951, 18.34], [0.64, 1.66, 24.628], [1.929, 1.597, 20.422], [2.013, 3.082, 17.499], [5.894, 1.659, 24.633], [2.58, 1.495, 14.626], [3.657, 3.346, 19.404], [1.787, 10.409, 24.208], [0.64, 5.162, 24.629], [3.04, 6.914, 22.626], [5.18, 7.911, 16.814], [3.094, 8.658, 17.598], [5.864, 3.555, 18.417], [3.394, 10.41, 20.397], [10.816, 10.41, 22.817], [1.177, 7.226, 19.7], [4.482, 1.615, 21.033], [5.565, 10.41, 22.82], [7.04, 6.909, 24.201], [3.081, 1.664, 24.584], [5.893, 8.659, 24.633], [10.297, 8.725, 18.978], [9.704, 1.661, 23.1], [0.956, 8.429, 17.178], [3.039, 3.415, 22.625], [8.291, 6.914, 22.615], [3.011, 6.705, 20.492], [3.655, 7.035, 18.63], [3.082, 8.663, 24.582], [4.453, 8.66, 23.11], [4.333, 1.987, 16.764], [0.899, 1.575, 18.723], [5.894, 5.16, 24.633], [8.333, 8.662, 24.57], [4.344, 5.161, 21.033], [8.149, 10.626, 20.469], [8.335, 0.391, 16.874], [0.639, 8.659, 24.63], [5.565, 3.41, 22.82], [8.463, 4.419, 18.595], [7.041, 10.409, 24.202], [9.704, 8.66, 23.1], [7.892, 2.439, 13.211], [6.988, 4.792, 20.722], [7.109, 2.119, 20.554], [5.565, 6.909, 22.818], [4.452, 5.16, 23.112], [3.039, 10.416, 22.626], [1.75, 4.981, 20.487], [9.361, 1.48, 13.634], [0.448, 2.395, 13.427], [9.797, 0.423, 18.561], [2.694, 7.13, 15.993], [3.172, 0.896, 16.053], [9.647, 9.139, 20.811], [7.109, 0.325, 18.775], [9.331, 0.621, 15.269], [5.326, 6.175, 17.479], [6.401, 6.843, 18.859], [5.497, 8.999, 15.32], [3.644, 3.41, 17.658], [10.631, 7.016, 14.722], [6.42, 10.395, 12.124], [4.008, 4.911, 17.022], [1.063, 6.982, 16.182], [5.541, 8.342, 13.704], [6.619, 9.991, 16.327], [8.536, 8.923, 17.779], [2.385, 3.333, 20.841], [4.435, 9.801, 18.693], [7.282, 3.895, 17.458], [0.657, 5.704, 17.243], [3.901, 8.57, 21.028]]}, "run_times": ["melt and quench of 2 cells with the learned potential PET-MAD, 64 runs (168 atoms): 2,579 to 6,578 s each on 4 vCPUs (AMD EPYC, Intel Xeon).", "r²SCAN relaxation, 128 runs (168 atoms): 126 to 1,663 s each on 16 vCPUs (AMD EPYC, Intel Xeon).", "HSE06 single point, 4 runs (168 atoms): 616 to 1,709 s each on 16 vCPUs (AMD EPYC, Intel Xeon)."]}